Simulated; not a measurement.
{"material": "amorphous SiO₂/largely crystalline HfO₂ with an oxide layer of 75% Li and 25% W", "family": "dipole layers between amorphous silica and largely crystalline hafnia", "design": {"dopant": "Li", "codopant": "W", "share": 25}, "added_cations_1e14_per_cm2": {"Li": 5.44, "W": 1.81}, "method": "Learned potentials made this structure. NEP89 quenched the two films, and PET-MAD relaxed them, and then, with every mass set to 25 u, melted the middle of the stack at 5000 K, held it at 3200 K for 4.5 ps, cooled it to 1400 K in 9 ps and then to 100 K, and relaxed it. r²SCAN at 500 eV (PAW, Γ point, dipole correction) then relaxed it for up to 12 steps, towards 0.12 eV/Å. Atoms tagged 0 stayed where the potentials put them, and those tagged 2 moved as one body. The undoped stacks' and crystalline oxides' values were calculated beforehand in the DFT code, with the same PAW files. A threshold shift is the vacuum step of a blank, which is the same stack with a layer of HfO₂, less this stack's.", "check_against_measurements": "This method missed its check: for six elements, differences between mean shifts were 0.32 V off, where 0.25 was allowed and predicting no change gives 0.44. That supports a large change's direction, and not its size. The other quantities are unchecked. No measured shift was compared for Li. No measured shift was compared for W.", "limits": "There is no silicon channel, gate metal or fixed charge, and the layer was put at the interface by hand. The potentials have no explicit long-range electrostatics. PET-MAD's energies favour large dipoles more than r²SCAN's do, so it probably exaggerates differences between layers. The slab's free faces can set its gap. The melt's height is fixed by an assumed volume for each oxide, which the added thickness mostly repeats.", "note": "This is one small glass. Its step scatters from glass to glass by 0.6 to 1.2 V, depending on the layer, so only the mean of many is a prediction. A state's shares are as the DFT code divides it among the atoms, and another division would give other shares.", "zero_of_the_shifts": "The blank only adds HfO₂ to HfO₂, which should shift nothing, yet its vacuum step lies 0.26 ± 0.05 V from that of the stack with no layer, for an unknown cause. So the zero of these shifts is unsure by about that much, and those from the blank were mostly more negative than the measured ones.", "threshold_shift_of_all_cells_V": {"mean": -0.741, "standard_error": 0.079, "cells": 127, "mean_from_the_stack_with_no_layer": -0.474}, "r2SCAN": {"vacuum_step_hafnia_less_silica_eV": -1.072, "slab_gap_eV": 2.643, "highest_filled_state_shares": {"Si": 0.05, "O": 0.93, "Hf": 0.0, "Li": 0.02, "W": 0.0}, "lowest_empty_state_shares": {"Si": 0.0, "O": 0.38, "Hf": 0.06, "Li": 0.0, "W": 0.56}, "threshold_shift_V": -0.903, "largest_force_left_eV_per_angstrom": 1.018, "dopants": {"Li": {"effective_coordination_number": 3.23, "oxygen_bond_angstrom": 2.007, "share_of_its_oxygens_on_Si": 0.74, "share_of_its_oxygens_on_Hf": 0.47}, "W": {"effective_coordination_number": 5.02, "oxygen_bond_angstrom": 1.87, "share_of_its_oxygens_on_Si": 0.27, "share_of_its_oxygens_on_Hf": 0.55}}, "Si_O_Si_bridges": 43, "oxygens_on_one_Si": 10, "O_O_bonds": 0}, "structure_from_the_learned_potentials": {"cell_angstrom": [10.5, 10.5, 28.0], "elements": "Si Si O O O Si O Si Si O O Si O O Si O O O O O O Si O O Si Si Si Si O O O Si O O O O Si O Si O O O O O Si O O O Si O O Si O Si O O Si O O O Si O Si O O O O O Si O Si O O O O Hf O Hf O Hf O O Hf O Hf Hf O O Hf O O O Hf O Hf O Hf O O O Hf O Hf O Hf Hf O Hf O O O O O O O O O O O O Hf O O O O Hf Hf O O Hf O O O Hf Hf Hf O Hf O O Hf O O O O Li Li W Li O Li Li O O O Li O O W O O", "tags": "01101100010001111011011010111101100111011111110010010011101000001100010021211111222212222112121221111122111221211121212122121212122221222111221111111111111111111", "positions_angstrom": [[5.265, 9.789, 6.123], [7.461, 5.803, 9.117], [0.99, 5.702, 11.17], [4.364, 3.748, 6.528], [8.511, 5.234, 10.219], [0.482, 4.453, 12.138], [2.082, 4.79, 7.179], [4.171, 7.804, 8.137], [0.012, 1.104, 6.85], [3.043, 9.558, 12.138], [4.382, 6.175, 7.856], [0.307, 8.926, 5.859], [2.952, 1.602, 7.333], [8.267, 1.952, 12.487], [9.184, 8.908, 11.117], [6.116, 0.585, 11.502], [7.007, 6.377, 12.495], [5.263, 8.869, 7.501], [5.798, 2.716, 13.199], [9.671, 10.334, 11.72], [6.665, 4.502, 8.649], [2.789, 9.301, 10.478], [1.815, 2.921, 9.079], [0.81, 10.486, 5.962], [9.437, 0.912, 12.955], [8.231, 9.89, 6.096], [0.956, 7.241, 11.611], [6.611, 7.471, 11.322], [1.789, 3.58, 12.598], [0.475, 1.449, 13.456], [0.596, 0.721, 8.348], [4.859, 1.895, 14.287], [10.182, 5.036, 13.392], [3.448, 6.298, 5.488], [4.139, 8.991, 5.197], [7.602, 8.716, 11.205], [2.639, 8.665, 13.524], [3.287, 1.712, 13.76], [2.056, 1.378, 8.666], [1.48, 8.328, 10.519], [9.477, 8.474, 9.591], [8.916, 0.205, 14.323], [6.432, 6.82, 9.856], [8.296, 2.719, 9.215], [9.345, 3.882, 9.796], [1.835, 9.14, 14.864], [1.498, 8.148, 5.068], [10.365, 4.466, 8.655], [6.67, 1.946, 11.986], [6.758, 9.815, 5.437], [2.825, 8.132, 7.278], [6.631, 3.025, 9.268], [8.307, 6.558, 7.948], [2.994, 7.885, 5.671], [3.887, 8.376, 9.66], [2.66, 0.276, 9.762], [1.812, 2.447, 13.752], [8.932, 0.849, 6.487], [9.932, 7.726, 12.002], [9.318, 9.075, 5.17], [3.603, 5.219, 6.748], [0.397, 2.699, 6.74], [4.455, 2.186, 7.135], [5.073, 0.924, 6.298], [6.411, 3.134, 10.864], [10.154, 3.454, 11.12], [5.297, 2.321, 8.534], [10.45, 8.149, 7.277], [1.056, 3.74, 7.848], [5.493, 5.762, 14.41], [9.045, 8.014, 8.107], [8.076, 9.159, 7.529], [1.991, 5.614, 22.872], [5.254, 7.983, 12.06], [8.987, 5.614, 22.869], [7.137, 10.008, 15.195], [5.375, 6.918, 18.957], [3.718, 5.768, 18.737], [1.977, 10.2, 19.358], [7.232, 0.497, 18.615], [8.98, 2.804, 22.928], [1.986, 0.363, 22.878], [0.238, 1.655, 22.506], [0.242, 0.402, 20.923], [8.818, 3.253, 17.794], [8.994, 9.493, 21.409], [8.992, 0.365, 22.88], [0.237, 3.128, 21.12], [3.739, 6.903, 22.505], [7.279, 2.082, 17.165], [7.211, 4.605, 17.375], [5.489, 8.053, 22.932], [7.22, 5.955, 18.85], [5.484, 0.363, 22.865], [2.089, 8.062, 16.805], [7.247, 0.396, 20.922], [1.99, 4.241, 21.401], [8.939, 4.535, 19.313], [1.956, 4.359, 19.121], [0.019, 4.19, 17.197], [5.437, 3.09, 17.576], [5.508, 9.627, 19.294], [8.984, 4.239, 21.403], [7.225, 5.65, 20.923], [0.471, 5.752, 18.578], [3.852, 0.384, 18.841], [9.316, 6.924, 18.616], [5.482, 4.243, 21.405], [1.991, 2.806, 22.929], [7.302, 7.821, 17.824], [1.989, 8.056, 22.931], [7.266, 8.557, 13.746], [6.107, 10.255, 16.992], [8.995, 1.679, 19.006], [7.244, 8.374, 21.12], [0.685, 1.601, 17.443], [5.484, 5.611, 22.883], [8.935, 9.613, 19.257], [3.727, 0.394, 20.917], [6.04, 8.145, 15.644], [5.49, 9.485, 21.402], [5.482, 2.804, 22.929], [3.52, 9.47, 17.424], [3.74, 8.37, 21.112], [0.376, 9.111, 17.483], [3.734, 1.654, 22.499], [1.931, 3.166, 17.19], [3.736, 3.118, 21.104], [5.451, 4.445, 19.247], [7.238, 6.903, 22.507], [0.242, 8.374, 21.11], [0.244, 5.651, 20.918], [7.232, 3.124, 21.11], [0.124, 0.293, 18.816], [0.242, 6.907, 22.501], [1.991, 9.492, 21.403], [3.743, 5.647, 20.921], [5.281, 8.415, 17.531], [3.732, 4.437, 17.203], [9.108, 7.699, 15.757], [7.235, 1.657, 22.501], [8.994, 8.054, 22.932], [4.966, 2.72, 15.638], [3.842, 6.99, 16.874], [1.681, 3.175, 15.202], [0.276, 10.41, 15.145], [0.32, 5.187, 15.216], [9.075, 8.355, 17.348], [6.196, 4.606, 12.988], [1.865, 7.367, 12.946], [4.17, 5.455, 15.72], [8.931, 6.416, 13.104], [5.58, 0.423, 14.325], [8.501, 10.081, 16.877], [2.062, 7.038, 18.807], [5.068, 9.994, 12.381], [0.963, 6.437, 16.618], [5.588, 1.668, 19.02], [5.77, 7.447, 13.901], [4.048, 8.164, 14.162], [3.438, 1.991, 17.779]]}, "structure_after_r2SCAN": {"cell_angstrom": [10.5, 10.5, 28.0], "elements": "Si Si O O O Si O Si Si O O Si O O Si O O O O O O Si O O Si Si Si Si O O O Si O O O O Si O Si O O O O O Si O O O Si O O Si O Si O O Si O O O Si O Si O O O O O Si O Si O O O O Hf O Hf O Hf O O Hf O Hf Hf O O Hf O O O Hf O Hf O Hf O O O Hf O Hf O Hf Hf O Hf O O O O O O O O O O O O Hf O O O O Hf Hf O O Hf O O O Hf Hf Hf O Hf O O Hf O O O O Li Li W Li O Li Li O O O Li O O W O O", "tags": "01101100010001111011011010111101100111011111110010010011101000001100010021211111222212222112121221111122111221211121212122121212122221222111221111111111111111111", "positions_angstrom": [[5.265, 9.789, 6.123], [7.468, 5.797, 9.112], [0.84, 5.616, 11.06], [4.364, 3.748, 6.528], [8.504, 5.187, 10.202], [0.355, 4.373, 12.037], [2.082, 4.79, 7.179], [4.171, 7.804, 8.137], [0.012, 1.104, 6.85], [2.93, 9.454, 12.128], [4.382, 6.175, 7.856], [0.307, 8.926, 5.859], [2.952, 1.602, 7.333], [8.083, 1.88, 12.407], [9.076, 8.802, 11.152], [6.018, 0.459, 11.314], [6.906, 6.224, 12.546], [5.263, 8.869, 7.501], [5.528, 2.547, 12.98], [9.513, 10.249, 11.704], [6.665, 4.502, 8.649], [2.728, 9.255, 10.46], [1.821, 2.921, 9.074], [0.81, 10.486, 5.962], [9.243, 0.852, 12.889], [8.231, 9.89, 6.096], [0.888, 7.151, 11.517], [6.508, 7.333, 11.379], [1.672, 3.527, 12.506], [0.269, 1.39, 13.293], [0.596, 0.721, 8.348], [4.581, 1.744, 14.051], [10.014, 4.89, 13.278], [3.448, 6.298, 5.488], [4.139, 8.991, 5.197], [7.518, 8.575, 11.37], [2.517, 8.502, 13.46], [3.02, 1.552, 13.561], [2.056, 1.378, 8.666], [1.423, 8.257, 10.441], [9.369, 8.417, 9.624], [8.704, 0.204, 14.275], [6.43, 6.777, 9.864], [8.266, 2.689, 9.131], [9.312, 3.837, 9.736], [1.598, 8.85, 14.768], [1.498, 8.148, 5.068], [10.365, 4.466, 8.655], [6.519, 1.82, 11.852], [6.758, 9.815, 5.437], [2.825, 8.132, 7.278], [6.627, 3.02, 9.224], [8.307, 6.558, 7.948], [2.994, 7.885, 5.671], [3.854, 8.367, 9.644], [2.622, 0.25, 9.761], [1.595, 2.34, 13.594], [8.932, 0.849, 6.487], [9.888, 7.644, 12.002], [9.318, 9.075, 5.17], [3.603, 5.219, 6.748], [0.397, 2.699, 6.74], [4.455, 2.186, 7.135], [5.073, 0.924, 6.298], [6.365, 3.091, 10.811], [10.085, 3.327, 11.035], [5.297, 2.321, 8.534], [10.45, 8.149, 7.277], [1.056, 3.74, 7.848], [4.801, 5.32, 13.836], [9.045, 8.014, 8.107], [8.076, 9.159, 7.529], [1.586, 5.066, 22.652], [5.08, 7.756, 11.987], [8.581, 5.066, 22.649], [6.885, 10.003, 15.022], [5.024, 6.381, 18.75], [3.347, 5.266, 18.52], [1.586, 9.655, 19.129], [6.851, -0.054, 18.404], [8.575, 2.257, 22.708], [1.58, -0.184, 22.658], [-0.168, 1.108, 22.286], [-0.164, -0.146, 20.703], [8.382, 2.772, 17.535], [8.588, 8.945, 21.189], [8.586, -0.182, 22.66], [-0.168, 2.581, 20.9], [3.334, 6.356, 22.284], [6.854, 1.51, 16.885], [6.803, 4.111, 17.162], [5.083, 7.506, 22.712], [6.877, 5.447, 18.646], [5.079, -0.184, 22.645], [1.734, 7.569, 16.608], [6.841, -0.151, 20.702], [1.584, 3.694, 21.181], [8.492, 3.969, 19.094], [1.554, 3.793, 18.909], [-0.377, 3.614, 17.012], [5.041, 2.579, 17.422], [5.119, 9.094, 19.057], [8.579, 3.692, 21.183], [6.819, 5.102, 20.702], [0.114, 5.237, 18.381], [3.467, -0.156, 18.627], [8.939, 6.356, 18.403], [5.076, 3.696, 21.185], [1.586, 2.258, 22.709], [6.967, 7.382, 17.738], [1.584, 7.508, 22.71], [6.768, 8.464, 13.863], [5.802, 9.635, 16.717], [8.629, 1.152, 18.693], [6.838, 7.827, 20.9], [0.446, 0.953, 17.121], [5.079, 5.064, 22.663], [8.566, 9.089, 19.047], [3.321, -0.153, 20.697], [5.803, 7.073, 15.603], [5.084, 8.938, 21.181], [5.076, 2.256, 22.709], [3.183, 8.938, 17.226], [3.334, 7.823, 20.892], [-0.01, 8.516, 17.337], [3.328, 1.107, 22.278], [1.581, 2.654, 17.049], [3.33, 2.57, 20.884], [5.041, 3.895, 19.042], [6.833, 6.356, 22.286], [-0.164, 7.827, 20.89], [-0.162, 5.104, 20.697], [6.826, 2.576, 20.89], [-0.259, -0.249, 18.582], [-0.164, 6.36, 22.28], [1.585, 8.944, 21.183], [3.338, 5.1, 20.7], [4.933, 7.836, 17.305], [3.328, 3.925, 17.033], [8.755, 7.053, 15.574], [6.829, 1.11, 22.28], [8.588, 7.506, 22.712], [4.681, 2.61, 15.372], [3.426, 6.476, 16.734], [1.41, 2.978, 15.063], [0.181, 10.355, 15.263], [0.07, 4.662, 15.12], [8.692, 7.811, 17.122], [5.808, 4.388, 12.524], [1.853, 7.179, 12.809], [3.964, 4.49, 15.293], [8.878, 6.32, 13.211], [5.271, 0.295, 14.166], [8.222, 9.552, 16.65], [1.669, 6.503, 18.662], [5.193, 9.729, 12.345], [0.614, 5.923, 16.457], [5.223, 1.103, 18.802], [5.446, 7.012, 13.86], [3.905, 8.04, 14.166], [3.15, 1.436, 17.477]]}, "run_times": ["melt and quench of 2 cells with the learned potential PET-MAD, 64 runs (161 atoms): 2,930 to 5,419 s each on 4 vCPUs (AMD EPYC, Intel Xeon).", "r²SCAN relaxation, 127 runs (161 atoms): 95 to 744 s each on 16 vCPUs (AMD EPYC, Intel Xeon).", "HSE06 single point, 4 runs (161 atoms): 447 to 603 s each on 16 vCPUs (AMD EPYC, Intel Xeon)."]}